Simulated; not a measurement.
{"material": "HfAl₃ on 4H-SiC(0001)", "family": "contacts to silicon carbide", "design": {"semiconductor": "4H-SiC", "face": "(0001)", "contact": "HfAl3"}, "name": "HfAl₃ on 4H-SiC(0001)", "semiconductor": "4H-SiC", "semiconductor_face": "(0001)", "contact": "HfAl3", "contact_structure": "D0₂₃", "contact_space_group": "I4/mmm", "spin": "none, so any magnetic order is left out", "terminating_element": null, "segregated_element": null, "method": "Periodic cells of alternating semiconductor and contact, each with two interfaces and its own orientation of the contact, which takes the strain. The learned potential PET-MAD chose each cell's endings and arrangement. Our DFT code then relaxed all but the semiconductor's middle in r²SCAN (PAW, 480 eV). A barrier joins r²SCAN's Fermi level to the bulk's HSE06 band edges through the electrostatic potential in that middle, with spin–orbit coupling in the valence edge. It is the named face's, and the interface energy is the mean of that face's and the opposite one's. The interface energy is against the bulk semiconductor and the strained contact, whose strain energy is the learned potential's, at the chemical potentials given, which are in the middle of any range that is left free, and against the pure element for any added atoms. That with no reservoir has each cell at the potentials that favour it least, of those that the two crystals allow. A relaxation has settled once its forces are under 0.12 eV/Å and the next step promises under 0.03 eV, or once they are under 0.35 eV/Å and two steps have gained under 0.03 eV.", "check_against_measurements": {"summary": "This method failed its comparison with measurements on such contacts. Against 8 published barriers of cleanly laid or reacted contacts on bare 6H-SiC, it was 0.39 eV off (root mean square), and 0.18 eV too high on average. Seven more, on oxygen-covered 3C-SiC, were 0.71 eV too low. Over all 15, the difference between two contacts was 0.51 eV off, which is worse than the 0.41 eV of predicting none, and had the right sign in only 12 of 23 pairs that differ by 0.2 eV or more. Most compounds, and interface energies, are unchecked. The calculated gaps are 0.11 to 0.14 eV under the measured ones in Hara's thesis (Kyoto University). So these values are this method's, and aren't known to be a real contact's.", "properties": {}}, "notes": ["on this polar face the barrier is rough, as the potential's slope in the semiconductor's middle is followed in a straight line to the face", "every interface is clean and at 0 K; the search lets the outer 3 to 4 Å of each crystal mix, which for a reactive metal can take up most or all of the contact, as that may be only 11 Å thick", "the search is short and can miss the lowest arrangement, and the barriers have no image lowering or band bending", "the k-mesh is shifted to leave out the zone's centre, so states at a band's very edge aren't sampled; a negative barrier means that the Fermi level lies in the band, and its size is rough", "VASP supplied the band edges' small steps from the k-mesh to the true extrema, and the spin–orbit shift", "the search could add or remove outer atoms, so the element that meets the contact needn't be the one that usually ends this face"], "electron_barrier_eV": 1.04, "hole_barrier_eV": 2.1, "hse06_band_gap_eV": 3.14, "interface_energy_J_per_m2": 1.84, "interface_energy_with_no_reservoir_J_per_m2": 1.9, "values_are": "means over the cells", "cells_without_a_result": 0, "barrier_standard_error_eV": 0.19, "barrier_standard_error_is": "from the 0.27 eV by which such a contact's cells usually scatter", "chemical_potentials_against_the_elements_eV": {"Si": -0.36, "C": -0.36, "Hf": -0.88, "Al": -0.29}, "cells": [{"contact_face": "(001)", "contact_strains_percent": [-1.5, -5.2], "area_angstrom2": 73.7, "formula": "C81Al59Hf19Si81", "electron_barrier_eV": 0.89, "hole_barrier_eV": 2.24, "interface_energy_J_per_m2": 1.67, "rough_electron_barrier_at_the_opposite_face_eV": 2.27, "k_mesh": [6, 2, 1], "largest_force_eV_per_angstrom": 0.085, "relaxation_settled": true, "thickest_mixed_layer_angstrom": 0.0, "contact_atoms": 78, "contact_atoms_over_3.6_angstrom_from_the_semiconductors": 60, "structure_from_the_learned_potential": {"lattice_angstrom": [[0.0, 5.327, 0.0], [-13.841, -2.664, 0.0], [2.309, 1.303, 40.268]], "species": ["Al", "Al", "Al", "Al", "Al", "Hf", "Hf", "Hf", "Hf", "Hf", "Al", "Al", "Al", "Al", "Al", "Al", "Al", "Al", "Al", "C", "C", "C", "C", "C", "C", "C", "C", "C", "Si", "Si", "Si", "Si", "Si", "Si", "Si", "Si", "Si", "C", "C", "C", "C", "C", "C", "C", "C", "C", "Si", "Si", "Si", "Si", "Si", "Si", "Si", "Si", "Si", "C", "C", "C", "C", "C", "C", "C", "C", "C", "Si", "Si", "Si", "Si", "Si", "Si", "Si", "Si", "Si", "C", "C", "C", "C", "C", "C", "C", "C", "C", "Si", "Si", "Si", "Si", "Si", "Si", "Si", "Si", "Si", "C", "C", "C", "C", "C", "C", "C", "C", "C", "Si", "Si", "Si", "Si", "Si", "Si", "Si", "Si", "Si", "C", "C", "C", "C", "C", "C", "C", "C", "C", "Si", "Si", "Si", "Si", "Si", "Si", "Si", "Si", "Si", "C", "C", "C", "C", "C", "C", "C", "C", "C", "Si", "Si", "Si", "Si", "Si", "Si", "Si", "Si", "Si", "C", "C", "C", "C", "C", "C", "C", "C", "C", "Si", "Si", "Si", "Si", "Si", "Si", "Si", "Si", "Si", "C", "C", "C", "C", "C", "C", "C", "C", "C", "Si", "Si", "Si", "Si", "Si", "Si", "Si", "Si", "Si", "Hf", "Hf", "Hf", "Hf", "Al", "Al", "Al", "Al", "Al", "Al", "Al", "Al", "Al", "Al", "Al", "Al", "Al", "Al", "Al", "Al", "Al", "Al", "Al", "Al", "Hf", "Hf", "Hf", "Hf", "Hf", "Al", "Al", "Al", "Al", "Al", "Al", "Al", "Al", "Al", "Al", "Hf", "Hf", "Hf", "Hf", "Hf", "Al", "Al", "Al", "Al", "Al", "Al", "Al", "Al", "Al", "Al", "Al", "Al", "Al", "Al", "Al"], "cartesian_positions_angstrom": [[-7.222, -1.3, -14.533], [-1.726, 3.951, -14.586], [-10.0, 1.354, -14.499], [-4.428, 1.407, -14.575], [-12.774, -1.318, -14.533], [-4.465, 4.08, -14.59], [-1.69, 1.278, -14.582], [-12.799, 1.35, -14.505], [-7.195, 1.359, -14.501], [-9.996, -1.309, -14.474], [-3.077, -0.018, -12.426], [-5.987, -0.004, -12.391], [-0.175, 0.05, -12.389], [-11.108, 2.643, -12.352], [-8.901, 0.075, -12.344], [-11.859, -0.012, -12.333], [-8.138, 2.735, -12.33], [-5.03, 2.707, -12.337], [-1.131, 2.672, -12.336], [-3.078, -0.006, -10.408], [-4.647, 2.652, -10.392], [-1.509, 2.674, -10.386], [-12.267, -0.013, -10.369], [-0.005, 0.001, -10.375], [-6.151, -0.009, -10.377], [-10.787, 2.651, -10.365], [-7.729, 2.672, -10.366], [-9.208, 0.004, -10.356], [-3.076, 1.778, -9.838], [-4.615, 4.436, -9.792], [-6.182, 1.767, -9.784], [-1.54, 4.444, -9.786], [-12.315, 1.765, -9.774], [-13.816, -0.894, -9.777], [-10.743, -0.902, -9.768], [-9.251, 1.769, -9.759], [-7.684, -0.89, -9.763], [-3.076, 1.777, -7.912], [-4.612, 4.435, -7.886], [-6.162, 1.772, -7.879], [-1.541, 4.442, -7.88], [-13.834, -0.889, -7.874], [-12.311, 1.77, -7.87], [-10.757, -0.893, -7.865], [-9.235, 1.775, -7.858], [-7.685, -0.888, -7.861], [-4.612, 0.888, -7.268], [-1.54, 0.89, -7.262], [-3.076, 3.547, -7.262], [-12.3, -1.78, -7.247], [-6.148, 3.548, -7.25], [-0.005, 3.55, -7.248], [-10.77, 0.884, -7.242], [-7.693, 0.886, -7.242], [-9.223, 3.55, -7.238], [-1.54, 0.888, -5.354], [-12.303, -1.777, -5.346], [-13.843, 0.888, -5.347], [-9.226, -1.776, -5.34], [-10.766, 0.886, -5.342], [-6.149, 3.551, -5.348], [-7.689, 0.887, -5.342], [-3.076, 3.55, -5.356], [-4.612, 0.888, -5.358], [-13.844, -0.889, -4.73], [-10.766, -0.889, -4.726], [-12.305, 1.775, -4.727], [-7.687, -0.89, -4.727], [-9.227, 1.774, -4.726], [-4.612, 4.44, -4.732], [-6.149, 1.775, -4.73], [-1.54, 4.439, -4.732], [-3.076, 1.776, -4.732], [-13.841, -0.888, -2.836], [-10.765, -0.888, -2.836], [-12.303, 1.776, -2.836], [-7.69, -0.888, -2.836], [-9.227, 1.776, -2.836], [-4.614, 4.44, -2.836], [-6.152, 1.776, -2.836], [-1.538, 4.44, -2.836], [-3.076, 1.776, -2.836], [-12.303, 0.0, -2.205], [-9.227, 0.0, -2.205], [-10.765, 2.664, -2.205], [-6.152, 0.0, -2.205], [-7.69, 2.664, -2.205], [-3.076, 0.0, -2.205], [-4.614, 2.664, -2.205], [0.0, 0.0, -2.205], [-1.538, 2.664, -2.205], [-12.303, 0.0, -0.312], [-9.227, 0.0, -0.312], [-10.765, 2.664, -0.312], [-6.152, 0.0, -0.312], [-7.69, 2.664, -0.312], [-3.076, 0.0, -0.312], [-4.614, 2.664, -0.312], [0.0, 0.0, -0.312], [-1.538, 2.664, -0.312], [-13.841, -0.888, 0.312], [-10.765, -0.888, 0.312], [-12.303, 1.776, 0.312], [-7.69, -0.888, 0.312], [-9.227, 1.776, 0.312], [-4.614, 4.44, 0.312], [-6.152, 1.776, 0.312], [-1.538, 4.44, 0.312], [-3.076, 1.776, 0.312], [-13.841, -0.888, 2.199], [-10.765, -0.888, 2.199], [-12.303, 1.776, 2.199], [-7.69, -0.888, 2.199], [-9.227, 1.776, 2.199], [-4.614, 4.44, 2.199], [-6.152, 1.776, 2.199], [-1.538, 4.44, 2.199], [-3.076, 1.776, 2.199], [-1.538, 0.888, 2.83], [-12.303, -1.776, 2.83], [-13.841, 0.888, 2.83], [-9.227, -1.776, 2.83], [-10.765, 0.888, 2.83], [-6.152, 3.552, 2.83], [-7.69, 0.888, 2.83], [-3.076, 3.552, 2.83], [-4.614, 0.888, 2.83], [-1.538, 0.892, 4.728], [-12.302, -1.777, 4.731], [-13.839, 0.893, 4.729], [-9.229, -1.773, 4.73], [-10.762, 0.886, 4.733], [-6.149, 3.553, 4.73], [-7.689, 0.891, 4.73], [-3.076, 3.55, 4.731], [-4.615, 0.886, 4.732], [-13.838, -0.883, 5.338], [-10.767, -0.89, 5.354], [-12.297, 1.773, 5.349], [-7.688, -0.886, 5.341], [-9.227, 1.779, 5.348], [-4.611, 4.437, 5.353], [-6.151, 1.779, 5.347], [-1.54, 4.444, 5.338], [-3.08, 1.773, 5.348], [-7.689, -0.881, 7.232], [-13.836, -0.88, 7.231], [-1.541, 4.446, 7.231], [-6.151, 1.783, 7.247], [-9.227, 1.784, 7.248], [-12.292, 1.772, 7.254], [-3.086, 1.772, 7.253], [-10.767, -0.891, 7.264], [-4.609, 4.437, 7.263], [-13.838, 2.669, 7.836], [-1.541, 2.667, 7.836], [-9.221, 0.006, 7.86], [-6.156, 0.005, 7.858], [-7.689, 2.677, 7.865], [-12.307, -0.002, 7.882], [-3.07, -0.002, 7.883], [-4.621, 2.661, 7.885], [-10.758, 2.661, 7.887], [-13.836, 2.667, 9.719], [-1.547, 2.665, 9.719], [-6.16, 0.01, 9.752], [-9.221, 0.009, 9.755], [-7.691, 2.681, 9.772], [-12.313, -0.005, 9.818], [-3.069, -0.006, 9.82], [-4.626, 2.659, 9.828], [-10.757, 2.659, 9.83], [-1.493, 4.425, 10.374], [-0.047, 1.764, 10.375], [-3.059, 1.785, 10.389], [-12.323, 1.785, 10.389], [-4.631, -0.88, 10.402], [-10.752, -0.878, 10.403], [-6.188, 1.77, 10.422], [-9.194, 1.77, 10.424], [-7.689, -0.858, 10.428], [-2.88, -0.011, 12.485], [-12.502, -0.011, 12.488], [-10.642, 2.653, 12.559], [-4.737, 2.65, 12.56], [-13.704, 2.695, 12.523], [-5.96, 0.017, 12.571], [-1.69, 2.694, 12.536], [-9.43, 0.023, 12.58], [-7.688, 2.971, 12.688], [-0.748, 3.998, 14.772], [-0.788, 1.333, 14.773], [-3.543, 3.968, 14.887], [-11.835, -1.36, 14.889], [-6.286, 1.368, 14.883], [-11.806, 1.316, 14.894], [-3.576, 1.317, 14.896], [-9.096, 1.369, 14.889], [-6.263, 3.993, 14.908], [-9.112, -1.334, 14.909], [-4.915, 2.651, 17.031], [-2.163, -0.011, 16.999], [-10.464, 2.65, 17.033], [-7.69, -0.001, 17.034], [-13.216, -0.013, 16.999], [-2.134, 2.653, 17.062], [-13.243, 2.652, 17.063], [-7.688, 2.661, 17.076], [-4.932, -0.01, 17.127], [-10.445, -0.012, 17.127], [-6.312, 1.327, 19.197], [-3.535, 3.985, 19.176], [-11.843, 1.319, 19.176], [-9.067, -1.346, 19.198], [-0.769, 1.32, 19.16], [-6.314, 3.986, 19.198], [-3.534, 1.325, 19.176], [-11.846, -1.348, 19.177], [-9.066, 1.324, 19.197], [-0.77, 3.984, 19.16], [-7.688, 2.654, 21.288], [-4.922, -0.006, 21.264], [-13.221, 2.644, 21.238], [-10.454, -0.015, 21.264], [-2.154, 2.66, 21.238], [-4.921, 2.657, 21.355], [-2.152, -0.005, 21.322], [-10.455, 2.648, 21.353], [-7.688, -0.01, 21.372], [-13.225, -0.02, 21.321], [-6.309, 3.97, 23.551], [-3.535, 1.354, 23.504], [-11.842, -1.377, 23.503], [-9.069, 1.338, 23.55], [-0.769, 3.981, 23.489], [-6.298, 1.309, 23.551], [-3.54, 4.019, 23.513], [-11.837, 1.284, 23.515], [-9.079, -1.328, 23.552], [-0.767, 1.318, 23.47]]}, "structure_relaxed_in_r2scan": {"lattice_angstrom": [[0.0, 5.327, 0.0], [-13.841, -2.664, 0.0], [2.304, 1.299, 40.273]], "species": ["Al", "Al", "Al", "Al", "Al", "Hf", "Hf", "Hf", "Hf", "Hf", "Al", "Al", "Al", "Al", "Al", "Al", "Al", "Al", "Al", "C", "C", "C", "C", "C", "C", "C", "C", "C", "Si", "Si", "Si", "Si", "Si", "Si", "Si", "Si", "Si", "C", "C", "C", "C", "C", "C", "C", "C", "C", "Si", "Si", "Si", "Si", "Si", "Si", "Si", "Si", "Si", "C", "C", "C", "C", "C", "C", "C", "C", "C", "Si", "Si", "Si", "Si", "Si", "Si", "Si", "Si", "Si", "C", "C", "C", "C", "C", "C", "C", "C", "C", "Si", "Si", "Si", "Si", "Si", "Si", "Si", "Si", "Si", "C", "C", "C", "C", "C", "C", "C", "C", "C", "Si", "Si", "Si", "Si", "Si", "Si", "Si", "Si", "Si", "C", "C", "C", "C", "C", "C", "C", "C", "C", "Si", "Si", "Si", "Si", "Si", "Si", "Si", "Si", "Si", "C", "C", "C", "C", "C", "C", "C", "C", "C", "Si", "Si", "Si", "Si", "Si", "Si", "Si", "Si", "Si", "C", "C", "C", "C", "C", "C", "C", "C", "C", "Si", "Si", "Si", "Si", "Si", "Si", "Si", "Si", "Si", "C", "C", "C", "C", "C", "C", "C", "C", "C", "Si", "Si", "Si", "Si", "Si", "Si", "Si", "Si", "Si", "Hf", "Hf", "Hf", "Hf", "Al", "Al", "Al", "Al", "Al", "Al", "Al", "Al", "Al", "Al", "Al", "Al", "Al", "Al", "Al", "Al", "Al", "Al", "Al", "Al", "Hf", "Hf", "Hf", "Hf", "Hf", "Al", "Al", "Al", "Al", "Al", "Al", "Al", "Al", "Al", "Al", "Hf", "Hf", "Hf", "Hf", "Hf", "Al", "Al", "Al", "Al", "Al", "Al", "Al", "Al", "Al", "Al", "Al", "Al", "Al", "Al", "Al"], "cartesian_positions_angstrom": [[-7.215, -1.313, -14.485], [-1.704, 3.93, -14.579], [-9.989, 1.362, -14.466], [-4.435, 1.435, -14.582], [-12.774, -1.292, -14.493], [-4.452, 4.116, -14.57], [-1.694, 1.248, -14.561], [-12.784, 1.381, -14.515], [-7.189, 1.343, -14.503], [-9.999, -1.302, -14.488], [-3.069, -0.013, -12.38], [-5.979, 0.046, -12.362], [-0.173, -0.014, -12.362], [-11.087, 2.702, -12.342], [-8.901, 0.018, -12.339], [-11.879, 0.055, -12.322], [-8.115, 2.67, -12.315], [-4.962, 2.748, -12.316], [-1.23, 2.615, -12.305], [-3.076, -0.01, -10.394], [-4.639, 2.65, -10.378], [-1.517, 2.677, -10.368], [-12.272, -0.015, -10.372], [-0.008, 0.002, -10.374], [-6.146, -0.01, -10.374], [-10.787, 2.65, -10.367], [-7.724, 2.677, -10.365], [-9.206, 0.01, -10.365], [-3.077, 1.772, -9.811], [-4.613, 4.437, -9.777], [-6.177, 1.767, -9.776], [-1.538, 4.446, -9.77], [-12.315, 1.768, -9.768], [-13.82, -0.894, -9.772], [-10.744, -0.898, -9.766], [-9.246, 1.773, -9.757], [-7.683, -0.886, -9.76], [-3.077, 1.777, -7.897], [-4.612, 4.435, -7.877], [-6.162, 1.776, -7.876], [-1.541, 4.442, -7.872], [-13.835, -0.887, -7.873], [-12.31, 1.771, -7.869], [-10.756, -0.891, -7.867], [-9.235, 1.776, -7.861], [-7.687, -0.887, -7.863], [-4.615, 0.888, -7.261], [-1.539, 0.89, -7.256], [-3.076, 3.549, -7.254], [-12.3, -1.778, -7.248], [-6.151, 3.551, -7.247], [-0.004, 3.551, -7.246], [-10.77, 0.886, -7.243], [-7.694, 0.887, -7.242], [-9.224, 3.55, -7.239], [-1.539, 0.889, -5.352], [-12.303, -1.777, -5.347], [-13.843, 0.888, -5.346], [-9.226, -1.776, -5.341], [-10.768, 0.887, -5.344], [-6.151, 3.551, -5.346], [-7.691, 0.888, -5.343], [-3.076, 3.549, -5.35], [-4.614, 0.888, -5.355], [-13.842, -0.888, -4.731], [-10.766, -0.889, -4.728], [-12.305, 1.775, -4.729], [-7.688, -0.888, -4.728], [-9.228, 1.776, -4.728], [-4.613, 4.439, -4.732], [-6.151, 1.775, -4.73], [-1.54, 4.439, -4.732], [-3.076, 1.775, -4.732], [-13.841, -0.888, -2.836], [-10.765, -0.888, -2.836], [-12.303, 1.776, -2.836], [-7.69, -0.888, -2.836], [-9.227, 1.776, -2.836], [-4.614, 4.44, -2.836], [-6.152, 1.776, -2.836], [-1.538, 4.44, -2.836], [-3.076, 1.776, -2.836], [-12.303, 0.0, -2.205], [-9.227, 0.0, -2.205], [-10.765, 2.664, -2.205], [-6.152, 0.0, -2.205], [-7.69, 2.664, -2.205], [-3.076, 0.0, -2.205], [-4.614, 2.664, -2.205], [0.0, 0.0, -2.205], [-1.538, 2.664, -2.205], [-12.303, 0.0, -0.312], [-9.227, 0.0, -0.312], [-10.765, 2.664, -0.312], [-6.152, 0.0, -0.312], [-7.69, 2.664, -0.312], [-3.076, 0.0, -0.312], [-4.614, 2.664, -0.312], [0.0, 0.0, -0.312], [-1.538, 2.664, -0.312], [-13.841, -0.888, 0.312], [-10.765, -0.888, 0.312], [-12.303, 1.776, 0.312], [-7.69, -0.888, 0.312], [-9.227, 1.776, 0.312], [-4.614, 4.44, 0.312], [-6.152, 1.776, 0.312], [-1.538, 4.44, 0.312], [-3.076, 1.776, 0.312], [-13.841, -0.888, 2.199], [-10.765, -0.888, 2.199], [-12.303, 1.776, 2.199], [-7.69, -0.888, 2.199], [-9.227, 1.776, 2.199], [-4.614, 4.44, 2.199], [-6.152, 1.776, 2.199], [-1.538, 4.44, 2.199], [-3.076, 1.776, 2.199], [-1.538, 0.888, 2.83], [-12.303, -1.776, 2.83], [-13.841, 0.888, 2.83], [-9.227, -1.776, 2.83], [-10.765, 0.888, 2.83], [-6.152, 3.552, 2.83], [-7.69, 0.888, 2.83], [-3.076, 3.552, 2.83], [-4.614, 0.888, 2.83], [-1.54, 0.891, 4.729], [-12.302, -1.78, 4.731], [-13.839, 0.891, 4.729], [-9.229, -1.776, 4.732], [-10.763, 0.883, 4.732], [-6.15, 3.551, 4.731], [-7.69, 0.89, 4.732], [-3.077, 3.548, 4.731], [-4.616, 0.883, 4.732], [-13.837, -0.885, 5.338], [-10.768, -0.893, 5.354], [-12.297, 1.771, 5.348], [-7.689, -0.888, 5.344], [-9.23, 1.777, 5.349], [-4.612, 4.435, 5.354], [-6.15, 1.776, 5.349], [-1.542, 4.442, 5.338], [-3.082, 1.771, 5.349], [-7.69, -0.887, 7.233], [-13.836, -0.884, 7.226], [-1.543, 4.443, 7.226], [-6.149, 1.777, 7.245], [-9.231, 1.778, 7.246], [-12.293, 1.768, 7.25], [-3.086, 1.768, 7.25], [-10.77, -0.895, 7.262], [-4.61, 4.432, 7.262], [-13.839, 2.664, 7.834], [-1.54, 2.663, 7.834], [-9.223, 0.001, 7.863], [-6.156, 0.0, 7.863], [-7.69, 2.666, 7.861], [-12.308, -0.004, 7.884], [-3.071, -0.005, 7.884], [-4.618, 2.658, 7.889], [-10.761, 2.659, 7.889], [-13.839, 2.662, 9.698], [-1.541, 2.661, 9.698], [-6.16, 0.005, 9.75], [-9.22, 0.005, 9.75], [-7.69, 2.665, 9.746], [-12.317, -0.006, 9.815], [-3.063, -0.008, 9.815], [-4.618, 2.66, 9.829], [-10.763, 2.662, 9.83], [-1.474, 4.405, 10.399], [-0.065, 1.744, 10.398], [-3.042, 1.787, 10.4], [-12.338, 1.789, 10.401], [-4.628, -0.873, 10.406], [-10.752, -0.87, 10.407], [-6.186, 1.764, 10.436], [-9.195, 1.765, 10.436], [-7.69, -0.878, 10.431], [-2.8, -0.017, 12.49], [-12.581, 0.001, 12.494], [-10.626, 2.647, 12.568], [-4.751, 2.647, 12.569], [-13.604, 2.694, 12.604], [-5.713, 0.011, 12.683], [-1.776, 2.671, 12.602], [-9.665, 0.013, 12.68], [-7.691, 3.089, 12.67], [-0.753, 3.986, 14.807], [-0.783, 1.323, 14.812], [-3.564, 3.986, 14.865], [-11.815, -1.337, 14.863], [-6.284, 1.371, 14.9], [-11.816, 1.337, 14.872], [-3.558, 1.332, 14.869], [-9.09, 1.37, 14.901], [-6.284, 3.999, 14.931], [-9.098, -1.331, 14.931], [-4.909, 2.661, 17.006], [-2.166, -0.004, 16.999], [-10.469, 2.662, 17.008], [-7.689, 0.004, 17.031], [-13.21, -0.004, 16.999], [-2.136, 2.66, 17.086], [-13.241, 2.663, 17.088], [-7.69, 2.666, 17.107], [-4.926, 0.001, 17.139], [-10.45, 0.0, 17.142], [-6.303, 1.333, 19.197], [-3.534, 3.99, 19.181], [-11.842, 1.329, 19.182], [-9.073, -1.339, 19.198], [-0.767, 1.326, 19.166], [-6.307, 3.99, 19.2], [-3.534, 1.329, 19.183], [-11.846, -1.337, 19.182], [-9.072, 1.331, 19.2], [-0.77, 3.99, 19.169], [-7.687, 2.659, 21.272], [-4.92, -0.004, 21.264], [-13.225, 2.651, 21.244], [-10.459, -0.009, 21.263], [-2.152, 2.661, 21.244], [-4.923, 2.66, 21.37], [-2.155, -0.002, 21.346], [-10.454, 2.655, 21.369], [-7.689, -0.006, 21.384], [-13.224, -0.013, 21.346], [-6.299, 3.97, 23.543], [-3.543, 1.357, 23.5], [-11.834, -1.371, 23.498], [-9.077, 1.35, 23.541], [-0.768, 3.984, 23.495], [-6.309, 1.307, 23.539], [-3.534, 4.024, 23.517], [-11.843, 1.291, 23.518], [-9.069, -1.315, 23.538], [-0.769, 1.319, 23.469]]}}, {"contact_face": "(101)", "contact_strains_percent": [4.6, 1.2], "area_angstrom2": 73.7, "formula": "C82Al38Hf13Si81", "electron_barrier_eV": 1.19, "hole_barrier_eV": 1.95, "interface_energy_J_per_m2": 2.0, "rough_electron_barrier_at_the_opposite_face_eV": 1.55, "k_mesh": [4, 4, 1], "largest_force_eV_per_angstrom": 0.159, "relaxation_settled": true, "thickest_mixed_layer_angstrom": 0.0, "contact_atoms": 51, "contact_atoms_over_3.6_angstrom_from_the_semiconductors": 32, "structure_from_the_learned_potential": {"lattice_angstrom": [[-1.538, -7.991, 0.0], [9.227, 0.0, 0.0], [-1.312, 2.781, 35.18]], "species": ["Al", "Al", "Hf", "Hf", "Al", "Al", "Al", "Al", "Al", "Al", "Al", "Al", "Al", "Al", "Hf", "C", "C", "C", "C", "C", "C", "C", "C", "C", "Si", "Si", "Si", "Si", "Si", "Si", "Si", "Si", "Si", "C", "C", "C", "C", "C", "C", "C", "C", "C", "Si", "Si", "Si", "Si", "Si", "Si", "Si", "Si", "Si", "C", "C", "C", "C", "C", "C", "C", "C", "C", "Si", "Si", "Si", "Si", "Si", "Si", "Si", "Si", "Si", "C", "C", "C", "C", "C", "C", "C", "C", "C", "Si", "Si", "Si", "Si", "Si", "Si", "Si", "Si", "Si", "C", "C", "C", "C", "C", "C", "C", "C", "C", "Si", "Si", "Si", "Si", "Si", "Si", "Si", "Si", "Si", "C", "C", "C", "C", "C", "C", "C", "C", "C", "Si", "Si", "Si", "Si", "Si", "Si", "Si", "Si", "Si", "C", "C", "C", "C", "C", "C", "C", "C", "C", "Si", "Si", "Si", "Si", "Si", "Si", "Si", "Si", "Si", "C", "C", "C", "C", "C", "C", "C", "C", "C", "Si", "Si", "Si", "Si", "Si", "Si", "Si", "Si", "Si", "C", "C", "C", "C", "C", "C", "C", "C", "C", "Si", "Si", "Si", "Si", "Si", "Si", "Si", "Si", "Si", "C", "Al", "Al", "Hf", "Hf", "Al", "Al", "Hf", "Hf", "Al", "Al", "Al", "Al", "Al", "Al", "Al", "Al", "Al", "Al", "Hf", "Hf", "Al", "Al", "Hf", "Hf", "Al", "Al", "Al", "Al", "Al", "Al", "Al", "Al", "Al", "Al", "Hf", "Hf"], "cartesian_positions_angstrom": [[2.839, -7.921, -14.485], [3.576, -3.926, -14.434], [6.023, -2.337, -14.333], [5.237, -6.437, -14.31], [7.548, -4.842, -13.986], [8.592, -0.911, -13.896], [0.778, -7.754, -12.583], [2.883, -5.82, -12.559], [1.267, -2.757, -12.53], [3.976, -1.979, -12.498], [6.158, -0.249, -12.346], [7.766, -2.81, -12.245], [0.1, -5.166, -12.213], [7.06, -6.843, -12.078], [5.222, -4.436, -12.061], [3.037, -0.009, -10.535], [3.136, -5.346, -10.502], [4.586, -2.714, -10.491], [1.516, -2.66, -10.454], [7.644, -7.894, -10.379], [6.146, -0.041, -10.368], [6.191, -5.352, -10.323], [7.712, -2.65, -10.281], [0.03, -5.309, -10.258], [1.496, -0.866, -9.87], [4.585, -0.912, -9.851], [3.037, -3.564, -9.845], [1.571, -6.238, -9.821], [4.622, -6.269, -9.765], [7.696, -0.866, -9.756], [0.022, -3.53, -9.724], [6.193, -3.515, -9.699], [7.726, -6.179, -9.643], [1.528, -0.883, -7.93], [4.592, -0.905, -7.929], [3.068, -3.57, -7.928], [1.561, -6.234, -7.906], [4.612, -6.226, -7.875], [7.688, -0.877, -7.856], [0.01, -3.541, -7.838], [6.138, -3.55, -7.838], [7.699, -6.203, -7.794], [3.058, -1.787, -7.288], [3.075, -7.124, -7.26], [1.544, -4.454, -7.256], [0.02, -7.114, -7.248], [4.595, -4.448, -7.251], [6.14, -1.76, -7.248], [0.005, -1.763, -7.24], [6.152, -7.102, -7.217], [7.7, -4.424, -7.205], [6.149, -7.1, -5.331], [0.01, -7.108, -5.35], [7.69, -4.431, -5.326], [6.145, -1.772, -5.352], [3.077, -7.113, -5.358], [1.542, -4.448, -5.355], [0.004, -1.769, -5.344], [4.607, -4.442, -5.354], [3.072, -1.782, -5.375], [7.695, -6.216, -4.723], [1.543, -6.22, -4.727], [0.007, -3.548, -4.724], [7.688, -0.888, -4.723], [4.609, -6.218, -4.724], [3.073, -3.553, -4.731], [1.543, -0.89, -4.727], [6.145, -3.55, -4.724], [4.607, -0.892, -4.73], [7.69, -6.215, -2.836], [1.538, -6.215, -2.836], [0.0, -3.552, -2.836], [7.69, -0.888, -2.836], [4.614, -6.215, -2.836], [3.076, -3.552, -2.836], [1.538, -0.888, -2.836], [6.152, -3.552, -2.836], [4.614, -0.888, -2.836], [0.0, -5.327, -2.205], [3.076, -5.327, -2.205], [1.538, -2.664, -2.205], [0.0, 0.0, -2.205], [6.152, -5.327, -2.205], [4.614, -2.664, -2.205], [3.076, 0.0, -2.205], [7.69, -2.664, -2.205], [6.152, 0.0, -2.205], [0.0, -5.327, -0.312], [3.076, -5.327, -0.312], [1.538, -2.664, -0.312], [0.0, 0.0, -0.312], [6.152, -5.327, -0.312], [4.614, -2.664, -0.312], [3.076, 0.0, -0.312], [7.69, -2.664, -0.312], [6.152, 0.0, -0.312], [7.69, -6.215, 0.312], [1.538, -6.215, 0.312], [0.0, -3.552, 0.312], [7.69, -0.888, 0.312], [4.614, -6.215, 0.312], [3.076, -3.552, 0.312], [1.538, -0.888, 0.312], [6.152, -3.552, 0.312], [4.614, -0.888, 0.312], [7.69, -6.215, 2.199], [1.538, -6.215, 2.199], [0.0, -3.552, 2.199], [7.69, -0.888, 2.199], [4.614, -6.215, 2.199], [3.076, -3.552, 2.199], [1.538, -0.888, 2.199], [6.152, -3.552, 2.199], [4.614, -0.888, 2.199], [6.152, -7.103, 2.83], [0.0, -7.103, 2.83], [7.69, -4.44, 2.83], [6.152, -1.776, 2.83], [3.076, -7.103, 2.83], [1.538, -4.44, 2.83], [0.0, -1.776, 2.83], [4.614, -4.44, 2.83], [3.076, -1.776, 2.83], [6.151, -7.104, 4.722], [0.003, -7.103, 4.729], [7.689, -4.435, 4.728], [6.146, -1.778, 4.732], [3.08, -7.106, 4.729], [1.541, -4.436, 4.732], [0.001, -1.77, 4.728], [4.614, -4.439, 4.731], [3.078, -1.775, 4.731], [7.686, -6.213, 5.337], [1.545, -6.218, 5.344], [0.001, -3.543, 5.346], [7.681, -0.889, 5.343], [4.618, -6.216, 5.347], [3.08, -3.547, 5.355], [1.544, -0.889, 5.35], [6.148, -3.553, 5.358], [4.612, -0.888, 5.36], [7.684, -6.215, 7.221], [7.67, -0.889, 7.233], [1.552, -6.215, 7.237], [-0.0, -3.535, 7.24], [4.626, -6.214, 7.239], [6.146, -3.555, 7.255], [3.086, -3.543, 7.257], [1.545, -0.892, 7.254], [4.607, -0.883, 7.27], [0.0, -5.326, 7.817], [9.215, -0.006, 7.826], [3.099, -5.323, 7.857], [1.548, -2.671, 7.876], [7.672, -2.661, 7.875], [4.605, -7.98, 7.874], [1.535, -7.98, 7.89], [6.156, -5.328, 7.891], [4.625, -2.658, 7.914], [-0.001, -5.326, 9.677], [9.2, -0.023, 9.696], [3.126, -5.318, 9.746], [7.656, -2.655, 9.785], [6.178, -5.348, 9.806], [4.586, -7.97, 9.792], [1.554, -2.692, 9.814], [4.639, -2.657, 9.833], [1.521, -7.972, 9.842], [-0.036, -3.569, 10.318], [1.561, -6.129, 10.342], [1.487, -0.904, 10.359], [7.733, -6.262, 10.365], [7.649, -0.879, 10.38], [3.127, -3.574, 10.45], [4.638, -6.207, 10.478], [4.614, -0.872, 10.487], [6.174, -3.586, 10.55], [-1.162, -6.468, 12.171], [9.013, -0.498, 12.448], [8.377, -4.483, 12.5], [1.515, -2.849, 12.521], [0.887, -7.37, 12.558], [3.058, -5.455, 12.66], [4.113, -1.669, 12.939], [4.771, -7.877, 13.123], [5.672, -4.045, 13.396], [8.151, -2.444, 14.068], [7.367, -6.419, 14.092], [0.938, -4.997, 14.418], [1.563, -1.006, 14.561], [3.208, -3.476, 14.778], [2.49, -7.451, 14.818], [4.813, -5.92, 15.232], [5.685, -1.856, 15.205], [7.43, -4.361, 15.847], [8.173, -0.384, 15.84], [-0.013, -6.863, 16.345], [0.739, -2.888, 16.385], [2.39, -5.328, 16.738], [3.144, -1.348, 16.731], [4.777, -3.778, 17.132], [4.006, -7.794, 17.161], [6.578, -6.281, 17.664], [7.332, -2.281, 17.718], [-0.152, -4.763, 18.27], [0.641, -0.784, 18.313], [2.269, -3.216, 18.682], [1.516, -7.23, 18.657], [4.034, -5.693, 19.027], [4.655, -1.691, 19.018], [6.562, -4.208, 19.536], [7.348, -0.189, 19.539], [-0.819, -6.653, 20.235], [-0.165, -2.719, 20.29]]}, "structure_relaxed_in_r2scan": {"lattice_angstrom": [[-1.538, -7.991, 0.0], [9.227, 0.0, 0.0], [-1.309, 2.778, 35.239]], "species": ["Al", "Al", "Hf", "Hf", "Al", "Al", "Al", "Al", "Al", "Al", "Al", "Al", "Al", "Al", "Hf", "C", "C", "C", "C", "C", "C", "C", "C", "C", "Si", "Si", "Si", "Si", "Si", "Si", "Si", "Si", "Si", "C", "C", "C", "C", "C", "C", "C", "C", "C", "Si", "Si", "Si", "Si", "Si", "Si", "Si", "Si", "Si", "C", "C", "C", "C", "C", "C", "C", "C", "C", "Si", "Si", "Si", "Si", "Si", "Si", "Si", "Si", "Si", "C", "C", "C", "C", "C", "C", "C", "C", "C", "Si", "Si", "Si", "Si", "Si", "Si", "Si", "Si", "Si", "C", "C", "C", "C", "C", "C", "C", "C", "C", "Si", "Si", "Si", "Si", "Si", "Si", "Si", "Si", "Si", "C", "C", "C", "C", "C", "C", "C", "C", "C", "Si", "Si", "Si", "Si", "Si", "Si", "Si", "Si", "Si", "C", "C", "C", "C", "C", "C", "C", "C", "C", "Si", "Si", "Si", "Si", "Si", "Si", "Si", "Si", "Si", "C", "C", "C", "C", "C", "C", "C", "C", "C", "Si", "Si", "Si", "Si", "Si", "Si", "Si", "Si", "Si", "C", "C", "C", "C", "C", "C", "C", "C", "C", "Si", "Si", "Si", "Si", "Si", "Si", "Si", "Si", "Si", "C", "Al", "Al", "Hf", "Hf", "Al", "Al", "Hf", "Hf", "Al", "Al", "Al", "Al", "Al", "Al", "Al", "Al", "Al", "Al", "Hf", "Hf", "Al", "Al", "Hf", "Hf", "Al", "Al", "Al", "Al", "Al", "Al", "Al", "Al", "Al", "Al", "Hf", "Hf"], "cartesian_positions_angstrom": [[2.912, -7.92, -14.486], [3.64, -3.927, -14.468], [6.052, -2.341, -14.342], [5.294, -6.414, -14.328], [7.608, -4.83, -14.006], [8.631, -0.91, -13.893], [0.853, -7.753, -12.555], [2.926, -5.757, -12.524], [1.272, -2.659, -12.502], [4.019, -1.976, -12.48], [6.233, -0.236, -12.345], [7.809, -2.789, -12.248], [0.154, -5.138, -12.229], [7.114, -6.834, -12.079], [5.36, -4.412, -12.081], [3.051, 0.009, -10.514], [3.142, -5.342, -10.492], [4.592, -2.7, -10.495], [1.53, -2.649, -10.446], [7.655, -7.891, -10.376], [6.151, -0.038, -10.374], [6.214, -5.353, -10.314], [7.714, -2.649, -10.286], [0.045, -5.301, -10.275], [1.508, -0.858, -9.855], [4.594, -0.898, -9.845], [3.052, -3.56, -9.844], [1.581, -6.224, -9.812], [4.636, -6.26, -9.772], [7.703, -0.861, -9.754], [0.03, -3.528, -9.728], [6.202, -3.508, -9.696], [7.75, -6.179, -9.642], [1.532, -0.877, -7.921], [4.597, -0.898, -7.926], [3.071, -3.563, -7.922], [1.563, -6.226, -7.898], [4.618, -6.225, -7.876], [7.691, -0.876, -7.856], [0.014, -3.537, -7.84], [6.14, -3.549, -7.841], [7.708, -6.199, -7.796], [3.064, -1.781, -7.285], [3.079, -7.116, -7.258], [1.547, -4.447, -7.255], [0.024, -7.108, -7.241], [4.597, -4.447, -7.251], [6.143, -1.759, -7.248], [0.007, -1.76, -7.241], [6.158, -7.099, -7.222], [7.704, -4.422, -7.21], [6.151, -7.099, -5.335], [0.011, -7.106, -5.345], [7.69, -4.43, -5.328], [6.147, -1.77, -5.351], [3.079, -7.111, -5.356], [1.543, -4.444, -5.353], [0.004, -1.767, -5.344], [4.609, -4.442, -5.353], [3.073, -1.781, -5.372], [7.695, -6.214, -4.724], [1.545, -6.217, -4.727], [0.007, -3.546, -4.725], [7.69, -0.885, -4.724], [4.612, -6.217, -4.724], [3.076, -3.552, -4.73], [1.544, -0.889, -4.727], [6.146, -3.548, -4.725], [4.608, -0.891, -4.73], [7.69, -6.215, -2.836], [1.538, -6.215, -2.836], [0.0, -3.552, -2.836], [7.69, -0.888, -2.836], [4.614, -6.215, -2.836], [3.076, -3.552, -2.836], [1.538, -0.888, -2.836], [6.152, -3.552, -2.836], [4.614, -0.888, -2.836], [0.0, -5.327, -2.205], [3.076, -5.327, -2.205], [1.538, -2.664, -2.205], [0.0, 0.0, -2.205], [6.152, -5.327, -2.205], [4.614, -2.664, -2.205], [3.076, 0.0, -2.205], [7.69, -2.664, -2.205], [6.152, 0.0, -2.205], [0.0, -5.327, -0.312], [3.076, -5.327, -0.312], [1.538, -2.664, -0.312], [0.0, 0.0, -0.312], [6.152, -5.327, -0.312], [4.614, -2.664, -0.312], [3.076, 0.0, -0.312], [7.69, -2.664, -0.312], [6.152, 0.0, -0.312], [7.69, -6.215, 0.312], [1.538, -6.215, 0.312], [0.0, -3.552, 0.312], [7.69, -0.888, 0.312], [4.614, -6.215, 0.312], [3.076, -3.552, 0.312], [1.538, -0.888, 0.312], [6.152, -3.552, 0.312], [4.614, -0.888, 0.312], [7.69, -6.215, 2.199], [1.538, -6.215, 2.199], [0.0, -3.552, 2.199], [7.69, -0.888, 2.199], [4.614, -6.215, 2.199], [3.076, -3.552, 2.199], [1.538, -0.888, 2.199], [6.152, -3.552, 2.199], [4.614, -0.888, 2.199], [6.152, -7.103, 2.83], [0.0, -7.103, 2.83], [7.69, -4.44, 2.83], [6.152, -1.776, 2.83], [3.076, -7.103, 2.83], [1.538, -4.44, 2.83], [0.0, -1.776, 2.83], [4.614, -4.44, 2.83], [3.076, -1.776, 2.83], [6.149, -7.107, 4.72], [-0.002, -7.106, 4.727], [7.688, -4.439, 4.728], [6.145, -1.78, 4.729], [3.078, -7.106, 4.725], [1.536, -4.439, 4.73], [-0.002, -1.772, 4.726], [4.612, -4.44, 4.729], [3.075, -1.777, 4.726], [7.683, -6.217, 5.342], [1.541, -6.22, 5.343], [-0.002, -3.544, 5.35], [7.68, -0.891, 5.348], [4.617, -6.217, 5.348], [3.076, -3.55, 5.353], [1.54, -0.892, 5.35], [6.149, -3.555, 5.361], [4.609, -0.889, 5.355], [7.684, -6.22, 7.223], [7.673, -0.894, 7.236], [1.546, -6.218, 7.232], [-0.002, -3.539, 7.246], [4.622, -6.217, 7.236], [6.146, -3.559, 7.257], [3.081, -3.547, 7.25], [1.54, -0.894, 7.252], [4.606, -0.89, 7.255], [-0.003, -5.328, 7.827], [9.213, -0.008, 7.84], [3.094, -5.326, 7.854], [1.544, -2.673, 7.88], [7.669, -2.663, 7.893], [4.602, -7.986, 7.871], [1.535, -7.987, 7.881], [6.153, -5.334, 7.898], [4.621, -2.663, 7.907], [0.0, -5.331, 9.687], [9.211, -0.018, 9.706], [3.119, -5.318, 9.736], [7.664, -2.656, 9.798], [6.171, -5.352, 9.809], [4.586, -7.981, 9.781], [1.557, -2.685, 9.827], [4.638, -2.658, 9.814], [1.538, -7.98, 9.818], [-0.033, -3.576, 10.345], [1.569, -6.139, 10.344], [1.506, -0.893, 10.38], [7.722, -6.255, 10.367], [7.655, -0.873, 10.413], [3.142, -3.575, 10.442], [4.623, -6.218, 10.46], [4.616, -0.885, 10.477], [6.162, -3.582, 10.565], [-1.188, -6.448, 12.19], [9.039, -0.48, 12.482], [8.454, -4.506, 12.569], [1.533, -2.852, 12.539], [0.872, -7.258, 12.621], [3.186, -5.469, 12.76], [4.086, -1.588, 12.988], [4.813, -7.928, 13.181], [5.724, -3.942, 13.383], [8.231, -2.428, 14.135], [7.351, -6.418, 14.131], [0.963, -4.961, 14.504], [1.564, -0.992, 14.587], [3.257, -3.443, 14.822], [2.531, -7.432, 14.851], [4.824, -5.872, 15.217], [5.734, -1.833, 15.263], [7.48, -4.354, 15.874], [8.234, -0.384, 15.905], [0.025, -6.865, 16.374], [0.784, -2.871, 16.439], [2.428, -5.322, 16.801], [3.196, -1.327, 16.769], [4.838, -3.768, 17.182], [4.06, -7.767, 17.197], [6.636, -6.261, 17.695], [7.4, -2.291, 17.775], [-0.114, -4.767, 18.317], [0.674, -0.783, 18.386], [2.311, -3.217, 18.728], [1.569, -7.232, 18.705], [4.107, -5.692, 19.079], [4.717, -1.676, 19.054], [6.597, -4.194, 19.583], [7.375, -0.169, 19.584], [-0.758, -6.644, 20.316], [-0.087, -2.781, 20.394]]}}], "notes_on_the_results": {"notes": ["the search could add or remove atoms at the chemical potentials given, as if from a reservoir, and the interface energy includes what that gained; had the two crystals been their only source, with pure elements left over, the same cells would give 1.90 J/m², or less if those elements reacted in turn"]}, "run_times": ["structure search with the learned potential PET-MAD, 2 runs (214 to 240 atoms): 1,162 to 1,414 s each on 16 vCPUs (AMD EPYC).", "r²SCAN relaxation in our DFT code, 2 runs (214 to 240 atoms): 339 to 379 s each on 16 vCPUs (AMD EPYC, Intel Xeon).", "r²SCAN single point in our DFT code (240 atoms): 760 s on 16 vCPUs (AMD EPYC).", "r²SCAN single point in our DFT code (214 atoms): 162 s on 16 vCPUs (AMD EPYC)."]}